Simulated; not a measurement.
{"material": "amorphous SiO₂/largely crystalline HfO₂ with an oxide layer of Y, at 10.9×10¹⁴ cations/cm²", "family": "thinner and thicker dipole layers between amorphous silica and largely crystalline hafnia", "design": {"dopant": "Y", "codopant": null, "share": 50, "cations": 12}, "added_cations_1e14_per_cm2": {"Y": 10.88}, "method": "Learned potentials made this structure. NEP89 quenched the two films, and PET-MAD relaxed them, and then, with every mass set to 25 u, melted the middle of the stack at 5000 K, held it at 3200 K for 4.5 ps, cooled it to 1400 K in 9 ps and then to 100 K, and relaxed it. r²SCAN at 500 eV (PAW, Γ point, dipole correction) then relaxed it for up to 12 steps, towards 0.12 eV/Å. Atoms tagged 0 stayed where the potentials put them, and those tagged 2 moved as one body. The undoped stacks' and crystalline oxides' values were calculated beforehand in the DFT code, with the same PAW files. A threshold shift is the vacuum step of a blank, which is the same stack with a layer of HfO₂, less this stack's. The blank's layer has as many cations as this one. What HSE06 adds to the blank is taken from a blank with eight. No cell was tested for whether bonds still join the silica to the hafnia.", "check_against_measurements": "At this dose the method failed its check. With La, Al and Y, mean shifts from the blank were 0.37 V off, where predicting no shift gives 0.29, though the three came out in the measured order. From the stack with no layer, which wasn't the check's zero, they were 0.20 V off. The measured values were interpolated or scaled from other doses, and the other elements and quantities are unchecked at this one. Measured with Y alone, in other stacks: −0.14 V for 0.1 nm of its oxide, and −0.22 V for 0.7 nm (Zheng et al., IEEE Transactions on Electron Devices, 2022).", "limits": "There is no silicon channel, gate metal or fixed charge, and the layer was put at the interface by hand. The potentials have no explicit long-range electrostatics. PET-MAD's energies favour large dipoles more than r²SCAN's do, so it probably exaggerates differences between layers. The slab's free faces can set its gap. The melt's height is fixed by an assumed volume for each oxide, which the added thickness mostly repeats.", "note": "This is one small glass. Its step scatters from glass to glass by 0.6 to 1.2 V, depending on the layer, so only the mean of many is a prediction. A state's shares are as the DFT code divides it among the atoms, and another division would give other shares.", "zero_of_the_shifts": "The blank only adds HfO₂ to HfO₂, which should shift nothing, yet its vacuum step lies 0.41 ± 0.05 V from that of the stack with no layer, for an unknown cause. So the zero of these shifts is unsure by about that much, and those from the blank were mostly more negative than the measured ones.", "threshold_shift_of_all_cells_V": {"mean": -0.667, "standard_error": 0.079, "cells": 128, "mean_from_the_stack_with_no_layer": -0.257}, "r2SCAN": {"vacuum_step_hafnia_less_silica_eV": -1.731, "slab_gap_eV": 4.026, "highest_filled_state_shares": {"O": 0.95, "Si": 0.03, "Hf": 0.0, "Y": 0.02}, "lowest_empty_state_shares": {"O": 0.39, "Si": 0.0, "Hf": 0.61, "Y": 0.0}, "threshold_shift_V": -0.098, "largest_force_left_eV_per_angstrom": 0.431, "dopants": {"Y": {"effective_coordination_number": 5.17, "oxygen_bond_angstrom": 2.225, "share_of_its_oxygens_on_Si": 0.31, "share_of_its_oxygens_on_Hf": 0.59}}, "Si_O_Si_bridges": 43, "oxygens_on_one_Si": 10, "O_O_bonds": 0}, "structure_from_the_learned_potentials": {"cell_angstrom": [10.5, 10.5, 31.0], "elements": "O Si O O O O Si O O O Si O O O Si O O Si O Si O Si O O O Si O Si Si O Si Si O O O O Si O O O O O Si O O O O O Si Si Si Si O O O O O O O O Si O O Si Si Si O O Si O Si O O Hf O Hf Hf Hf Hf O Hf O Hf Hf O O Hf O Hf O Hf O Hf O O Hf O O O Hf O Hf O O O O O O O O O O Hf O O O O O O O O O O O Hf Hf Hf O Hf O O Hf O O O O Hf O Hf O Hf O O O Y O O Y Y Y Y O Y O O O O O Y O O Y O O O Y O O Y Y O O Y O", "tags": "010100001001101001000101011101000010001111011110110101011011111010010011112211221221121212112222111112212221122121222111122212211112121112222121111111111111111111111111111111", "positions_angstrom": [[2.121, 7.28, 5.456], [6.281, 9.353, 10.01], [10.264, 1.556, 8.19], [5.17, 6.123, 14.672], [2.691, 8.242, 7.945], [8.355, 8.876, 7.01], [4.831, 10.38, 6.339], [0.05, 10.174, 6.23], [8.73, 2.086, 14.108], [6.27, 8.581, 8.578], [0.687, 0.964, 6.967], [9.182, 10.395, 15.412], [1.152, 2.689, 10.372], [10.127, 7.461, 5.827], [8.002, 0.639, 14.541], [0.096, 8.623, 8.242], [5.405, 4.219, 6.605], [6.023, 4.666, 10.046], [1.073, 3.748, 7.795], [0.381, 2.865, 8.95], [3.674, 9.359, 5.761], [9.068, 4.678, 10.582], [3.021, 3.514, 5.932], [7.193, 8.665, 11.179], [0.8, 4.905, 5.472], [8.253, 3.207, 12.981], [5.281, 1.433, 11.763], [1.924, 3.125, 14.599], [0.868, 6.426, 6.039], [9.663, 6.16, 15.502], [1.425, 3.586, 6.22], [3.498, 0.993, 8.562], [4.831, 1.484, 5.865], [4.603, 10.494, 7.932], [4.771, 9.209, 10.627], [6.742, 6.724, 6.848], [9.913, 8.779, 6.78], [4.023, 2.496, 8.164], [3.219, 0.853, 10.113], [1.822, 5.013, 11.595], [7.447, 4.325, 13.761], [7.618, 2.293, 11.777], [6.857, 8.356, 7.092], [5.171, 4.935, 11.351], [3.489, 7.674, 12.454], [9.545, 3.69, 9.395], [6.131, 3.038, 9.758], [1.055, 6.288, 7.658], [4.253, 9.007, 12.149], [6.501, 1.81, 10.752], [1.317, 7.613, 8.548], [7.169, 8.885, 12.808], [0.813, 2.128, 5.817], [7.881, 10.297, 13.137], [2.126, 0.716, 7.709], [2.799, 1.8, 14.951], [3.108, 2.693, 11.98], [6.137, 9.443, 6.096], [6.742, 0.432, 9.903], [1.569, 7.304, 10.119], [1.632, 3.382, 11.761], [1.013, 2.99, 13.221], [0.724, 7.14, 12.732], [5.452, 5.758, 7.219], [3.711, 1.247, 11.588], [3.242, 7.932, 6.427], [4.287, 6.706, 6.612], [7.563, 5.15, 10.269], [4.372, 2.923, 6.621], [5.309, 5.519, 8.825], [0.876, 6.432, 11.321], [9.378, 3.983, 12.038], [2.535, 4.494, 19.903], [7.72, 5.876, 20.176], [2.512, 3.387, 23.523], [4.262, 4.802, 24.009], [2.476, 8.394, 21.284], [9.357, 3.27, 21.449], [4.262, 10.049, 24.023], [6.016, 5.914, 23.729], [5.908, 8.458, 21.393], [9.511, 3.384, 23.527], [0.762, 4.799, 24.009], [4.24, 0.714, 19.997], [4.344, 4.553, 21.874], [2.512, 0.662, 23.727], [9.534, 8.347, 21.442], [4.261, 8.675, 25.494], [0.818, 0.383, 19.827], [7.758, 3.426, 25.482], [9.099, 8.509, 17.942], [4.208, 7.31, 21.354], [9.513, 2.133, 25.111], [2.511, 8.636, 23.539], [4.258, 3.43, 25.48], [0.763, 10.047, 24.023], [4.369, 2.039, 21.533], [7.794, 7.24, 21.636], [9.355, 7.067, 19.463], [0.761, 5.672, 19.946], [4.043, 1.683, 18.26], [7.764, 4.799, 24.013], [0.762, 6.234, 25.54], [7.756, 9.726, 21.842], [4.262, 0.99, 25.54], [6.009, 3.389, 23.525], [6.01, 8.637, 23.54], [0.766, 4.283, 21.765], [6.143, 4.535, 19.73], [0.763, 0.989, 25.541], [0.765, 3.428, 25.48], [7.721, 2.117, 21.715], [2.512, 7.38, 25.118], [4.177, 9.794, 21.863], [7.768, 6.233, 25.543], [9.512, 0.656, 23.732], [6.014, 0.662, 23.729], [4.271, 9.65, 16.765], [9.336, 4.574, 19.916], [7.562, 4.268, 16.96], [0.834, 9.809, 21.788], [9.513, 5.912, 23.725], [9.51, 8.633, 23.538], [4.262, 6.235, 25.538], [6.056, 3.215, 21.378], [7.761, 10.047, 24.025], [6.012, 2.137, 25.11], [2.157, 7.129, 19.566], [2.741, 3.339, 21.514], [7.694, 4.628, 21.87], [2.195, 1.828, 20.283], [2.513, 2.138, 25.109], [0.968, 1.139, 17.972], [2.511, 5.914, 23.724], [4.126, 7.266, 17.716], [9.713, 9.559, 19.783], [2.529, 8.606, 17.175], [7.762, 0.988, 25.544], [9.514, 7.38, 25.118], [0.762, 8.675, 25.494], [6.014, 7.382, 25.12], [6.233, 7.227, 19.629], [7.757, 8.674, 25.496], [0.396, 8.927, 17.195], [9.721, 4.445, 16.694], [4.113, 4.336, 17.661], [9.997, 5.993, 10.611], [7.854, 0.527, 20.108], [5.946, 8.682, 17.823], [0.353, 7.746, 14.73], [4.228, 5.978, 19.555], [2.04, 7.103, 15.974], [5.92, 3.155, 17.881], [2.089, 9.647, 15.387], [2.621, 9.736, 19.598], [0.659, 7.163, 21.562], [3.394, 10.429, 12.551], [7.803, 7.701, 13.649], [2.28, 3.01, 18.126], [5.527, 9.168, 13.207], [2.802, 4.472, 14.49], [4.32, 0.189, 14.9], [7.788, 9.963, 18.135], [0.791, 4.839, 18.107], [6.162, 1.91, 19.698], [7.363, 6.084, 15.037], [6.51, 0.791, 15.198], [0.861, 3.077, 15.866], [0.646, 0.65, 15.907], [3.697, 5.759, 16.113], [9.878, 1.716, 20.322], [5.72, 9.79, 19.834], [3.991, 5.642, 12.858], [7.63, 7.542, 16.973]]}, "structure_after_r2SCAN": {"cell_angstrom": [10.5, 10.5, 31.0], "elements": "O Si O O O O Si O O O Si O O O Si O O Si O Si O Si O O O Si O Si Si O Si Si O O O O Si O O O O O Si O O O O O Si Si Si Si O O O O O O O O Si O O Si Si Si O O Si O Si O O Hf O Hf Hf Hf Hf O Hf O Hf Hf O O Hf O Hf O Hf O Hf O O Hf O O O Hf O Hf O O O O O O O O O O Hf O O O O O O O O O O O Hf Hf Hf O Hf O O Hf O O O O Hf O Hf O Hf O O O Y O O Y Y Y Y O Y O O O O O Y O O Y O O O Y O O Y Y O O Y O", "tags": "010100001001101001000101011101000010001111011110110101011011111010010011112211221221121212112222111112212221122121222111122212211112121112222121111111111111111111111111111111", "positions_angstrom": [[2.121, 7.28, 5.456], [6.407, 9.383, 9.982], [10.264, 1.556, 8.19], [4.952, 6.162, 14.443], [2.691, 8.242, 7.945], [8.355, 8.876, 7.01], [4.831, 10.38, 6.339], [0.05, 10.174, 6.23], [8.582, 2.189, 14.118], [6.27, 8.581, 8.578], [0.687, 0.964, 6.967], [8.751, 10.519, 15.552], [1.254, 2.571, 10.269], [10.127, 7.461, 5.827], [7.718, 0.798, 14.544], [0.096, 8.623, 8.242], [5.405, 4.219, 6.605], [6.05, 4.643, 9.989], [1.073, 3.748, 7.795], [0.381, 2.865, 8.95], [3.674, 9.359, 5.761], [9.042, 4.722, 10.59], [3.021, 3.514, 5.932], [7.381, 8.736, 11.131], [0.8, 4.905, 5.472], [8.127, 3.249, 12.891], [5.428, 1.528, 11.613], [1.673, 3.364, 14.401], [0.868, 6.426, 6.039], [9.356, 5.825, 15.18], [1.425, 3.586, 6.22], [3.498, 0.993, 8.562], [4.831, 1.484, 5.865], [4.603, 10.494, 7.932], [4.925, 9.294, 10.652], [6.742, 6.724, 6.848], [9.913, 8.779, 6.78], [4.023, 2.496, 8.164], [3.277, 0.818, 10.122], [1.814, 4.932, 11.373], [7.056, 4.239, 13.504], [7.814, 2.255, 11.614], [6.857, 8.356, 7.092], [5.155, 4.807, 11.276], [3.474, 7.767, 12.323], [9.574, 3.656, 9.5], [6.283, 3.053, 9.609], [1.055, 6.288, 7.658], [4.397, 9.02, 12.156], [6.656, 1.827, 10.596], [1.317, 7.613, 8.548], [7.302, 8.91, 12.765], [0.813, 2.128, 5.817], [7.764, 10.409, 13.17], [2.126, 0.716, 7.709], [2.752, 2.304, 14.984], [3.193, 2.692, 11.947], [6.137, 9.443, 6.096], [6.879, 0.441, 9.774], [1.607, 7.296, 10.096], [1.714, 3.306, 11.615], [0.95, 2.888, 12.988], [0.75, 6.998, 12.635], [5.452, 5.758, 7.219], [3.868, 1.278, 11.539], [3.242, 7.932, 6.427], [4.287, 6.706, 6.612], [7.558, 5.207, 10.226], [4.372, 2.923, 6.621], [5.309, 5.519, 8.825], [0.882, 6.361, 11.202], [9.262, 4.179, 12.121], [2.191, 4.715, 19.453], [7.412, 6.099, 19.671], [2.165, 3.622, 23.036], [3.916, 5.036, 23.522], [2.132, 8.63, 20.818], [9.023, 3.528, 20.954], [3.915, 10.283, 23.535], [5.67, 6.148, 23.241], [5.573, 8.655, 20.937], [9.164, 3.618, 23.04], [0.415, 5.033, 23.522], [3.921, 0.908, 19.51], [4.001, 4.779, 21.378], [2.165, 0.896, 23.239], [9.204, 8.562, 20.958], [3.914, 8.909, 25.007], [0.476, 0.625, 19.389], [7.411, 3.66, 24.994], [8.786, 8.865, 17.461], [3.844, 7.544, 20.901], [9.166, 2.367, 24.624], [2.165, 8.87, 23.052], [3.912, 3.664, 24.992], [0.416, 10.281, 23.535], [4.035, 2.27, 21.033], [7.483, 7.457, 21.155], [9.064, 7.31, 19.015], [0.442, 5.929, 19.435], [3.708, 1.859, 17.755], [7.417, 5.034, 23.525], [0.415, 6.468, 25.052], [7.416, 9.943, 21.383], [3.916, 1.225, 25.052], [5.662, 3.623, 23.038], [5.663, 8.871, 23.052], [0.401, 4.529, 21.28], [5.831, 4.735, 19.259], [0.416, 1.223, 25.054], [0.418, 3.662, 24.992], [7.384, 2.369, 21.245], [2.166, 7.614, 24.631], [3.807, 10.036, 21.387], [7.421, 6.467, 25.055], [9.165, 0.89, 23.244], [5.668, 0.896, 23.241], [4.035, 9.847, 16.66], [8.985, 4.733, 19.3], [7.163, 4.482, 16.579], [0.5, 10.058, 21.319], [9.167, 6.146, 23.237], [9.164, 8.867, 23.05], [3.915, 6.469, 25.051], [5.716, 3.439, 20.891], [7.414, 10.281, 23.537], [5.666, 2.371, 24.622], [1.803, 7.393, 19.055], [2.398, 3.552, 21.034], [7.391, 4.879, 21.367], [1.885, 2.036, 19.805], [2.166, 2.372, 24.621], [0.504, 1.456, 17.571], [2.164, 6.148, 23.236], [3.825, 7.43, 17.362], [9.37, 9.811, 19.326], [2.233, 8.832, 16.92], [7.416, 1.222, 25.057], [9.167, 7.614, 24.631], [0.416, 8.909, 25.007], [5.667, 7.617, 24.633], [5.884, 7.395, 19.226], [7.411, 8.908, 25.008], [0.146, 9.183, 16.837], [9.338, 4.337, 16.603], [3.777, 4.557, 17.274], [9.986, 6.019, 10.491], [7.514, 0.755, 19.682], [5.673, 8.761, 17.45], [-0.17, 7.512, 14.448], [3.916, 6.132, 19.158], [1.714, 7.414, 15.637], [5.532, 3.322, 17.404], [1.974, 10.095, 15.248], [2.261, 9.954, 19.106], [0.351, 7.407, 21.106], [3.646, 10.508, 12.597], [8.127, 7.792, 13.575], [1.987, 3.212, 17.637], [5.684, 8.919, 13.17], [2.382, 4.782, 14.166], [3.983, 0.558, 14.958], [7.371, 10.163, 17.774], [0.565, 5.114, 17.626], [5.806, 2.1, 19.232], [7.121, 6.005, 14.804], [6.226, 1.08, 15.102], [0.52, 3.23, 15.554], [0.282, 0.815, 15.558], [3.324, 6.013, 15.772], [9.547, 1.938, 19.915], [5.38, 9.969, 19.414], [3.866, 5.689, 12.613], [7.446, 7.686, 16.571]]}, "run_times": ["melt and quench of 2 cells with the learned potential PET-MAD, 64 runs (174 atoms): 2,222 to 5,512 s each on 4 vCPUs (AMD EPYC, Intel Xeon).", "r²SCAN relaxation, 128 runs (174 atoms): 111 to 937 s each on 16 vCPUs (AMD EPYC, Intel Xeon).", "HSE06 single point, 4 runs (174 atoms): 446 to 554 s each on 16 vCPUs (AMD EPYC)."]}